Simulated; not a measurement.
{"formula": "Cs2GeCl6", "space_group": "Fm-3m", "property": "point defect", "of": {"defect": "Ga on Ge's site"}, "method": {"name": "r²SCAN+rVV10 supercell at one k-point, searched from several starting structures in PBEsol, corrected for its size, and set against HSE06's band edges", "program": "VASP 6.6.1, with our DFT code for the band edges and the permittivity, and pydefect 0.10.1 for the correction", "known_error": "Twenty-four acceptors' levels were 0.26 eV from measured ones on average, and mostly too deep; formation energies were 0.5 eV off for Schottky and Frenkel pairs, nearly all in halides, and a like calculation of neutral oxygen vacancies was 0.8 eV off."}, "notes": ["Charges from +1 to −1 were calculated, in a supercell of 54 atoms whose images lie 12.4 Å apart. There, at one mean-value k-point, away from Γ, VASP relaxed twelve defect structures with PBEsol, and then, with r²SCAN+rVV10, the best at each charge that the defect held. A relaxation stops, often at its first step in the second functional, once it is predicted to gain under 4 meV more in the first or 8 meV in the second, and that gain is counted. One that runs out of steps may have up to 50 meV left. The size correction (after Kumagai and Oba) uses a static permittivity of 5.0.", "The remaining notes are on the crystal's structure and ground state.", "The gap of a halide in r²SCAN+rVV10 is typically 25 to 35% too narrow, by our tests."], "caution": "Some of these results are doubtful; see the notes after them.", "values": {"host_band_gap_eV": 3.46, "stable_charges": [1, 0, -1], "transition_levels": [{"charges": "+1/0", "above_valence_band_eV": 1.03, "below_conduction_band_eV": 2.44}, {"charges": "0/-1", "above_valence_band_eV": 1.23, "below_conduction_band_eV": 2.23}], "formation_energy_with_fermi_level_at_valence_band_top_eV": {"+1": 0.78, "0": 1.81, "-1": 3.04}, "formation_energy_with_fermi_level_in_mid_gap_eV": 1.3, "growth_for_these_energies": {"favours_the_defect": "most", "chemical_potentials_from_elements_at_0_K_eV": {"Ga": -2.79, "Ge": -1.53}, "in_equilibrium_with": ["Cl₂ gas at 1000 K and 1 bar", "solid CsCl from the Materials Project", "solid CsGaCl₄ from the Materials Project"]}, "unpaired_electrons": {"+1": 0, "0": 1, "-1": 0}, "capture_of_a_carrier": {"charge_before": 0, "captures": "electron", "zero_phonon_line_eV": 2.23, "relaxation_energy_eV": 1.73, "mean_phonon_energy_meV": 27, "huang_rhys_factor": 63.7, "classical_barrier_to_nonradiative_capture_eV": 0.04, "emission_peak_if_radiative_eV": null, "emission_width_at_300_K_eV": null}}, "structure": {"cell": {"a": 10.147}, "sites": [["Cs", "8c", 0.25, 0.25, 0.25], ["Ge", "4a", 0, 0, 0], ["Cl", "24e", 0.2281, 0, 0]], "relaxed_in": "r²SCAN+rVV10", "starting_structure": "a measured one from the Crystallography Open Database"}, "ground_state": {"method": "r²SCAN+rVV10", "program": "our DFT code", "energy_above_hull_meV_per_atom": 0, "magnetic_order": "none"}, "notes_on_the_results": {"notes": ["Aligned by the mean electrostatic potential, HSE06's valence-band top lies 0.61 eV below r²SCAN+rVV10's, and its conduction-band bottom 0.34 eV above r²SCAN+rVV10's, whose gap is 2.52 eV with the supercell's settings. Unless it is said below, a deep level stays put while those edges move, so its depth changes by that edge's shift.", "At a charge of −1, it has 6 Cl at 2.39 Å, where Ge had 6 Cl at 2.32 Å. At a charge of 0, with one unpaired electron and 96% of the atoms' spin on two Cl, it has 6 Cl at 2.28 to 2.58 Å, where Ge had 6 Cl at 2.32 Å, and lies 0.3 Å off the site. At a charge of +1, it has 4 Cl at 2.18 to 2.20 Å, where Ge had 6 Cl at 2.32 Å (of which 2 Cl are now 3.47 Å away), and lies 0.9 Å off the site, and 2 Cl atoms have moved 1.0 Å off their sites, and two Cl have formed a bond of 1.99 Å.", "At a charge of 0 the defect can capture an electron from the conduction-band bottom, which frees 2.23 eV. The atoms then move, by 6.5 amu^½ Å in mass-weighted distance, and give 1.73 eV to phonons, so the emission peaks at 0.51 eV. Of that relaxation, 0.21 eV is the correction for the cell's size, mostly for the ions' polarisation beyond it. The motion and its forces are only those within the cell. By the forces that set off that motion, the phonons' mean energy is 27 meV, and so the Huang–Rhys factor is 64. That makes the band 0.51 eV wide at half its height in the cold, and 0.73 eV at 300 K. The two states' parabolas cross 0.04 eV up, which is the classical barrier to capture without light. Any error in HSE06's gap passes into these energies. Stiff modes rule the phonons' mean energy, so the Huang–Rhys factor is a lower bound. By these energies so much of what the capture frees goes to phonons that it would hardly give light, so its peak and width are only for information. The electron is taken from its band's edge, though by this method it first traps itself in this crystal, by 0.39 eV, which would lower the zero-phonon line by as much. In our tests in GaN, this method's emission peaks were 0.15 to 0.9 eV too low.", "Cl₂ is taken as no richer than at 1000 K and 1 bar, and all else is at 0 K. With the Fermi level less than 0.43 eV below the conduction-band bottom its energy is below zero, so it would form until it had pushed the Fermi level back.", "The charge 0 is stable by only 0.10 eV, which is within this method's error, so it may not be stable at all. This Ga has no valence electron left to give once the defect's charge is −1, so at +1 the further holes are on the host's atoms. Only the nearest neighbours are listed, so longer bonds may be left out. HSE06 often makes so wide a gap too narrow, by a few tenths of an eV or, in the widest, by over 2 eV, so levels may lie further from one edge or both than is given, and one just inside the true gap may be missed. The edges' error also passes into the formation energies of charged states, and of those with a shallow or localised carrier."]}, "run_times": {"this_property": ["Our DFT code, r²SCAN single point, 2 runs (9 atoms): 6 s (4×4×4 k-mesh) and 7 s (6×6×6 k-mesh) on 4 vCPUs (AMD EPYC).", "Our DFT code, r²SCAN single point with band energies, 2 runs (9 atoms, 4×4×4 k-mesh): 6 s (bands at 20 k-points) and 6 s (bands at 2 k-points) on 4 vCPUs (AMD EPYC).", "Our DFT code, HSE06 single point (9 atoms, 4×4×4 k-mesh): 11 s on 16 vCPUs (AMD EPYC).", "Our DFT code, r²SCAN single point with band energies (9 atoms, 4×4×4 k-mesh, bands at 4 k-points): 7 s on 4 vCPUs (Intel Xeon).", "Our DFT code, r²SCAN DFPT Γ-point phonons, permittivity and Born charges with their ground state (9 atoms, 4×4×4 k-mesh, further k-points of its own for the field's response): 11 s on 16 vCPUs (AMD EPYC).", "pydefect, finite-size charge corrections, 13 runs: 1 to 2 s each on 4 vCPUs (AMD EPYC), summing to 25 s.", "Its runs, timed or not, include those on the perfect crystal, and any on an element, but not those behind its hull of competing phases."]}}